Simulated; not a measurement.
{"formula": "MgAl2VO6", "space_group": "P1", "property": "magnetic ground state among collinear orders", "method": {"name": "r²SCAN+U (U = 1 eV on V)", "program": "dft", "known_error": "On oxides and halides with a U in our tests, it told rightly whether a magnet has a net moment or is an antiferromagnet in 158 of 184, missed measured ordered moments by 0.3 μB on average, and gave an order to 10 of 11 that really have none. Its competing phases and elements may have used any of our builds. Put on one zero, their energies agreed within 0.13 meV per atom in nine of ten, but about one magnetic run in fifty ended in another state."}, "notes": ["The moments are spins alone, and a site's is that within a sphere whose radius is about 0.4 of its atom's shortest bond.", "A label such as O2 counts that element's sites, in the structure's order.", "A U can give moments to a compound with one d electron that really has none, as it does the metal SrVO₃, and VO₂, whose ions really pair."], "caution": "Some of these results are doubtful; see the notes after them.", "structure": {"cell": {"a": 4.846, "b": 4.913, "c": 5.226, "alpha": 62.06, "beta": 89.72, "gamma": 60.77}, "sites": [["Mg", "1a", 0, 0, 0], ["Al", "1a", 0.2964, 0.4177, 0.8691], ["Al", "1a", 0.7873, 0.4323, 0.3655], ["V", "1a", 0.4945, 0.0099, 0.4767], ["O", "1a", 0.0834, 0.5019, 0.1658], ["O", "1a", 0.2113, 0.9071, 0.6589], ["O", "1a", 0.4263, 0.9114, 0.1669], ["O", "1a", 0.5815, 0.2409, 0.6605], ["O", "1a", 0.6723, 0.2536, 0.1719], ["O", "1a", 0.9081, 0.5393, 0.6516]], "relaxed_in": "r²SCAN+U (U = 1 eV on V)", "starting_structure": "a calculated one from the Alexandria database"}, "values": {"magnetic_order": "ferromagnetic", "kind_of_order_is_decided_in_this_method": true, "net_moment_μB_per_formula_unit": 1.0, "magnetisation_T": 0.13, "site_moments_μB": {"V": 0.78, "O2": -0.04}, "list_of_orders": [{"order": "parallel spins", "energy_meV_per_magnetic_atom": 0}, {"order": "spins opposed in none of the V–V pairs at 4.85 Å, none at 4.91 Å and all at 5.23 Å", "energy_meV_per_magnetic_atom": 0.7}, {"order": "spins opposed in all of the V–V pairs at 4.85 Å, all at 4.91 Å and half at 5.23 Å", "energy_meV_per_magnetic_atom": 0.8}, {"order": "spins opposed in all of the V–V pairs at 4.85 Å, none at 4.91 Å and none at 5.23 Å", "energy_meV_per_magnetic_atom": 1.0}]}, "ground_state": {"method": "r²SCAN+U", "program": "dft", "energy_above_hull_meV_per_atom": 57}, "notes_on_the_results": {"notes": ["By their coarse meshes of k-points, the list's energies can be several meV off.", "This is the lowest state found from ten collinear starts. The list's distances and energies, per V, are from rougher runs with fewer k-points, on the structure relaxed from parallel spins. With the full k-points, and relaxed only where that promised a gain, the best other state lies 0.7 meV per V higher. The list leaves out further states, from +1.1 up.", "The electrons with a U may settle in several states, and this is the lowest that a search found in this cell."]}}